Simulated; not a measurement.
{"formula": "MgMnAu4Al2", "space_group": "R-3m", "property": "magnetic moments under pressure", "method": {"name": "r²SCAN, from cells of slightly less and more volume with the shape and atoms relaxed, at 0 K", "program": "dft", "known_error": "In our tests of r²SCAN on three strongly magnetic metals, the net moment's fall with pressure was within 12% of the measured one in two of them, but three times too small in YFe₂, and in 29 crystals whose d ln m/d ln V was 1 or more, another meta-GGA found no magnetic order in half, and typically differed by a factor of two in the rest."}, "notes": ["The values leave out spin–orbit coupling.", "The remaining notes are on the crystal's structure and ground state.", "r²SCAN can give a metal moments that are too large, or that the real one lacks, and can choose the wrong order."], "values": {"log_moment_slope_with_log_volume": 0.38, "hydrostatic_bulk_modulus_GPa": 123}, "structure": {"cell": {"a": 4.524, "c": 22.165}, "sites": [["Mg", "3a", 0, 0, 0], ["Mn", "3b", 0, 0, 0.5], ["Au", "6c", 0, 0, 0.1253], ["Au", "6c", 0, 0, 0.3757], ["Al", "6c", 0, 0, 0.2489]], "relaxed_in": "r²SCAN", "starting_structure": "a calculated one from the Alexandria database"}, "ground_state": {"method": "r²SCAN", "program": "dft", "energy_above_hull_meV_per_atom": 29, "magnetic_order": "antiferromagnetic"}, "notes_on_the_results": {"notes": ["With 2% less and more volume (steps of 0.02 in ln V), and the shape and atoms relaxed, in the same magnetic order, the pressure changes by +2.60 and −2.34 GPa, which is a bulk modulus of 123 GPa. Each 1% of volume changes a by 0.33% and c by 0.34%.", "The integral of the spin density's size, which is 0.59 μB per atom, changes by −0.78% when squeezed and by +0.75% when stretched, so d ln m/d ln V is 0.38."]}, "run_times": {"this_property": ["r²SCAN relaxation in a fixed cell, 5 runs (16 atoms, 432 k-points, spin-polarised): from 18 s (1 step) to 56 s (4 steps) on 16 vCPUs, summing to 3.3 min."]}}